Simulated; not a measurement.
{"material": "amorphous Si₁O₀.₄₄N₁.₀₄ on 4H-SiC", "family": "amorphous insulators on GaN and silicon carbide", "design": {"channel": "4H-SiC", "host": "Si", "guest": "Si", "share": 0.4, "nitrogen": 0.7}, "what": "one cell of amorphous Si₁O₀.₄₄N₁.₀₄", "formula": "N54O23Si52", "method": "Quenched from the melt with the learned potential PET-MAD, which also gave the vibrations, and relaxed with its cell in r²SCAN (our DFT code). The gap with vibrations is from one snapshot, so its difference from the gap at rest is noisy. A gap is at Γ. It passes over one filled level for every 20 anions, and up to as many empty ones that are spread over fewer than ten atoms. The optical permittivity is from r²SCAN in VASP.", "check_against_measurements": {"summary": "Barriers for holes were compared with 18 photoemission values from three groups, mostly of simple oxides on GaN. A change of insulator within one group's values was 0.63 eV off, against 1.03 eV for predicting no change, but among the metal oxides alone it was hardly better than predicting no change. Barriers for electrons failed the same check (1.6 eV off, no better than no change), and oxynitrides, the interface's own dipole and the other properties are unchecked.", "properties": {"barrier for holes": {"bar": "missed, with an error in a change of 0.63 eV, where 0.5 was allowed and predicting no change gives 1.03", "least_change_taken_as_resolved": "0.65 eV"}}, "failed": {"barrier for electrons": "an error in a change of 1.63 eV, against a bar of 0.50 and 1.60 for predicting no change"}}, "known_limit": "Against 12 measured cases on GaN and SiC, ten of this method's conduction edges were within about 0.8 eV, as often high as low. MgO's was about 3 eV too low, and that of an oxide of Al and Ti 1.5 eV too high. So a change in the barrier for electrons between insulators was no better than predicting none.", "caveats": ["By our own rule, a cell is partly crystallised if its cations' strongest Bragg peak is over half a perfect crystal's. Glassy ones have 0.15 to 0.4 of it, and some lie between.", "The hybrid's gaps of these glasses can miss those of real films by about 2 eV either way. Silica's is 9.9 eV against a measured 8.9 (Afanas'ev and Stesmans, 2000), and MgO's barriers on GaN are 2.3 eV for holes and 0.1 for electrons, against a measured 1.2 and 2.8 (Supardan and colleagues, 2019)."], "quench_ps": 14.1, "partly_crystallised": false, "density_g_cm3": 2.767, "optical_permittivity_zz": 3.443, "gap_ev": {"r2scan": 4.122, "hse06": 5.045, "dielectric_dependent_pbe0": 6.155, "dielectric_dependent_pbe0_with_vibrations": 5.913}, "cations": {"Si": {"anions_around": 4.019, "median_bond_angstrom": 1.725}}, "largest_force_left_ev_angstrom": 0.025, "structure_from_learned_potential": {"lattice_angstrom": [[11.59, 0.0, 0.0], [0.0, 11.59, 0.0], [0.0, 0.0, 11.59]], "sites_fractional": [["N", 0.0516, 0.9169, 0.8207], ["Si", 0.9192, 0.6343, 0.1458], ["N", 0.4098, 0.6937, 0.0518], ["Si", 0.7704, 0.9189, 0.7938], ["N", 0.0292, 0.3621, 0.0183], ["O", 0.8231, 0.8075, 0.8556], ["N", 0.0355, 0.0051, 0.0434], ["O", 0.6555, 0.4425, 0.7371], ["Si", 0.3152, 0.4533, 0.0031], ["Si", 0.8203, 0.7931, 0.5749], ["O", 0.1729, 0.535, 0.3839], ["N", 0.3679, 0.1546, 0.0645], ["N", 0.8922, 0.7245, 0.2579], ["N", 0.497, 0.7863, 0.222], ["Si", 0.7434, 0.4444, 0.8512], ["N", 0.2552, 0.9585, 0.1426], ["Si", 0.4111, 0.7276, 0.5688], ["N", 0.3259, 0.3938, 0.8607], ["Si", 0.7697, 0.2277, 0.4531], ["Si", 0.428, 0.3034, 0.8035], ["Si", 0.5605, 0.3778, 0.3751], ["Si", 0.2175, 0.048, 0.5517], ["Si", 0.4486, 0.1517, 0.6544], ["Si", 0.7907, 0.9799, 0.3609], ["Si", 0.378, 0.4339, 0.2113], ["Si", 0.0164, 0.2329, 0.5235], ["N", 0.8098, 0.5761, 0.8255], ["Si", 0.1846, 0.8407, 0.1954], ["Si", 0.3312, 0.7725, 0.954], ["Si", 0.9536, 0.2662, 0.269], ["N", 0.6666, 0.2726, 0.3563], ["N", 0.3832, 0.5712, 0.2774], ["N", 0.6848, 0.4394, 0.9863], ["O", 0.0681, 0.7485, 0.4328], ["Si", 0.3722, 0.0908, 0.924], ["N", 0.4434, 0.3488, 0.3063], ["O", 0.8584, 0.699, 0.0365], ["O", 0.7369, 0.1312, 0.7061], ["N", 0.5861, 0.4639, 0.4967], ["Si", 0.9833, 0.0226, 0.9056], ["Si", 0.8738, 0.6859, 0.9008], ["N", 0.2532, 0.7357, 0.2603], ["N", 0.2912, 0.7055, 0.4843], ["N", 0.4921, 0.0317, 0.2034], ["Si", 0.541, 0.913, 0.2825], ["Si", 0.6105, 0.3764, 0.6185], ["Si", 0.0293, 0.7812, 0.755], ["Si", 0.3825, 0.6971, 0.2007], ["O", 0.5277, 0.6882, 0.5129], ["Si", 0.9989, 0.024, 0.1991], ["N", 0.5549, 0.0531, 0.6097], ["N", 0.2492, 0.7744, 0.8305], ["N", 0.1823, 0.7928, 0.0387], ["O", 0.9954, 0.1693, 0.8661], ["O", 0.5336, 0.3047, 0.8946], ["N", 0.7527, 0.0777, 0.4693], ["O", 0.8344, 0.2672, 0.1911], ["O", 0.4776, 0.9331, 0.4055], ["N", 0.0586, 0.1573, 0.2426], ["O", 0.634, 0.9161, 0.8147], ["Si", 0.7085, 0.5146, 0.1124], ["N", 0.9238, 0.7312, 0.6645], ["Si", 0.2013, 0.4651, 0.8199], ["Si", 0.0671, 0.451, 0.6512], ["Si", 0.5626, 0.3564, 0.0202], ["N", 0.3842, 0.1619, 0.7926], ["N", 0.243, 0.4255, 0.132], ["O", 0.8393, 0.5206, 0.1542], ["N", 0.9405, 0.2193, 0.6489], ["Si", 0.1986, 0.9191, 0.7872], ["N", 0.219, 0.5583, 0.9379], ["O", 0.378, 0.6581, 0.6861], ["N", 0.0627, 0.8955, 0.2563], ["N", 0.0209, 0.6861, 0.8724], ["N", 0.6841, 0.8884, 0.3073], ["N", 0.1218, 0.1363, 0.482], ["N", 0.8434, 0.3234, 0.8164], ["O", 0.1981, 0.0155, 0.6856], ["Si", 0.1705, 0.1734, 0.3405], ["N", 0.5154, 0.0486, 0.9574], ["N", 0.9121, 0.249, 0.4132], ["N", 0.7691, 0.9135, 0.6442], ["Si", 0.8569, 0.3436, 0.6592], ["Si", 0.7588, 0.7561, 0.3251], ["O", 0.437, 0.8458, 0.8965], ["N", 0.3579, 0.0912, 0.5506], ["Si", 0.3445, 0.0661, 0.1851], ["N", 0.4478, 0.4354, 0.0721], ["O", 0.6392, 0.6335, 0.1042], ["N", 0.2542, 0.997, 0.9065], ["N", 0.1774, 0.5466, 0.6959], ["Si", 0.8447, 0.6027, 0.6779], ["Si", 0.001, 0.3178, 0.8896], ["Si", 0.1154, 0.6568, 0.9867], ["N", 0.8675, 0.0235, 0.2518], ["Si", 0.8603, 0.1614, 0.7734], ["N", 0.8551, 0.8448, 0.4327], ["Si", 0.2729, 0.6268, 0.3611], ["Si", 0.1735, 0.9507, 0.0201], ["Si", 0.9774, 0.8074, 0.3428], ["N", 0.4894, 0.2982, 0.6624], ["N", 0.0287, 0.3966, 0.2636], ["N", 0.1481, 0.7822, 0.6563], ["Si", 0.453, 0.9781, 0.5331], ["Si", 0.5181, 0.1201, 0.0868], ["O", 0.6179, 0.8414, 0.0261], ["N", 0.6894, 0.6383, 0.3535], ["Si", 0.5538, 0.9149, 0.9251], ["N", 0.6076, 0.2359, 0.1036], ["N", 0.7438, 0.6582, 0.5838], ["O", 0.2071, 0.926, 0.48], ["Si", 0.2419, 0.6789, 0.7164], ["N", 0.7385, 0.3108, 0.5761], ["Si", 0.6401, 0.6085, 0.4824], ["Si", 0.1195, 0.4077, 0.3841], ["N", 0.9179, 0.4791, 0.6401], ["O", 0.2873, 0.1075, 0.3052], ["Si", 0.6972, 0.2853, 0.212], ["Si", 0.1745, 0.7945, 0.5112], ["O", 0.6553, 0.4244, 0.2068], ["O", 0.2115, 0.3062, 0.3544], ["Si", 0.7011, 0.0419, 0.6037], ["Si", 0.0886, 0.4365, 0.1269], ["Si", 0.5524, 0.7394, 0.0935], ["N", 0.0862, 0.3781, 0.7839], ["N", 0.0823, 0.372, 0.5254], ["N", 0.055, 0.5913, 0.1073], ["O", 0.4144, 0.8632, 0.6052], ["N", 0.8468, 0.0323, 0.8527]]}, "structure_after_r2scan": {"lattice_angstrom": [[11.69, 0.064, -0.055], [0.064, 11.489, -0.112], [-0.055, -0.112, 11.551]], "sites_fractional": [["N", 0.0511, 0.9188, 0.8183], ["Si", 0.92, 0.6331, 0.1454], ["N", 0.4108, 0.6929, 0.0506], ["Si", 0.7689, 0.921, 0.7948], ["N", 0.0321, 0.3588, 0.0192], ["O", 0.8251, 0.8118, 0.8582], ["N", 0.0351, 0.0056, 0.0432], ["O", 0.6548, 0.4453, 0.7384], ["Si", 0.315, 0.4523, 0.0036], ["Si", 0.8209, 0.7934, 0.5756], ["O", 0.1748, 0.5358, 0.3811], ["N", 0.3672, 0.155, 0.0671], ["N", 0.8919, 0.7211, 0.2606], ["N", 0.4984, 0.7853, 0.222], ["Si", 0.7436, 0.4468, 0.8513], ["N", 0.2546, 0.96, 0.1442], ["Si", 0.411, 0.7266, 0.5698], ["N", 0.3253, 0.3934, 0.8601], ["Si", 0.7705, 0.2287, 0.4523], ["Si", 0.4287, 0.3028, 0.804], ["Si", 0.5586, 0.3751, 0.3764], ["Si", 0.2179, 0.0486, 0.5526], ["Si", 0.4489, 0.1512, 0.6544], ["Si", 0.7908, 0.9792, 0.3608], ["Si", 0.3791, 0.4316, 0.2109], ["Si", 0.0153, 0.2336, 0.5226], ["N", 0.8092, 0.5787, 0.8263], ["Si", 0.1852, 0.8417, 0.1958], ["Si", 0.3315, 0.7704, 0.9524], ["Si", 0.9533, 0.2678, 0.2691], ["N", 0.668, 0.2734, 0.3543], ["N", 0.3841, 0.5703, 0.2771], ["N", 0.6842, 0.4392, 0.9846], ["O", 0.0685, 0.7484, 0.4309], ["Si", 0.3702, 0.091, 0.9242], ["N", 0.4444, 0.3443, 0.3042], ["O", 0.8605, 0.7016, 0.0382], ["O", 0.7362, 0.1347, 0.7073], ["N", 0.584, 0.4636, 0.498], ["Si", 0.9828, 0.024, 0.9051], ["Si", 0.8749, 0.6889, 0.9021], ["N", 0.2568, 0.7379, 0.2602], ["N", 0.291, 0.7045, 0.4853], ["N", 0.4914, 0.0322, 0.2054], ["Si", 0.5418, 0.9128, 0.2835], ["Si", 0.6096, 0.3771, 0.6198], ["Si", 0.0295, 0.7807, 0.7557], ["Si", 0.3847, 0.6965, 0.2007], ["O", 0.5278, 0.6888, 0.5145], ["Si", 0.9974, 0.0227, 0.199], ["N", 0.5555, 0.0529, 0.6077], ["N", 0.248, 0.7737, 0.8297], ["N", 0.1834, 0.7928, 0.0386], ["O", 0.9959, 0.1699, 0.8638], ["O", 0.5336, 0.3043, 0.8946], ["N", 0.7535, 0.0789, 0.4699], ["O", 0.8348, 0.2667, 0.1903], ["O", 0.4754, 0.929, 0.4055], ["N", 0.0578, 0.1564, 0.2438], ["O", 0.6337, 0.9141, 0.8141], ["Si", 0.7105, 0.5146, 0.1115], ["N", 0.9235, 0.7311, 0.6654], ["Si", 0.2011, 0.4651, 0.8199], ["Si", 0.0654, 0.4514, 0.6519], ["Si", 0.5643, 0.3566, 0.0209], ["N", 0.3849, 0.161, 0.7924], ["N", 0.244, 0.4245, 0.1318], ["O", 0.8414, 0.519, 0.1501], ["N", 0.9396, 0.2195, 0.6472], ["Si", 0.1971, 0.9189, 0.7858], ["N", 0.2191, 0.5586, 0.9395], ["O", 0.3774, 0.656, 0.6851], ["N", 0.0614, 0.8937, 0.2553], ["N", 0.0207, 0.6872, 0.8739], ["N", 0.6842, 0.8878, 0.3079], ["N", 0.1225, 0.1369, 0.482], ["N", 0.8445, 0.3256, 0.8159], ["O", 0.1981, 0.0166, 0.6861], ["Si", 0.1704, 0.1725, 0.3414], ["N", 0.5117, 0.0467, 0.957], ["N", 0.911, 0.2503, 0.4127], ["N", 0.7693, 0.9154, 0.6448], ["Si", 0.8557, 0.3449, 0.6585], ["Si", 0.7592, 0.7538, 0.3268], ["O", 0.4363, 0.8415, 0.8928], ["N", 0.3572, 0.09, 0.5518], ["Si", 0.3444, 0.0676, 0.1871], ["N", 0.4469, 0.4336, 0.0724], ["O", 0.6426, 0.6355, 0.1043], ["N", 0.2532, 0.9973, 0.9075], ["N", 0.1766, 0.5459, 0.696], ["Si", 0.8438, 0.6038, 0.6787], ["Si", 0.0024, 0.3187, 0.8883], ["Si", 0.115, 0.6575, 0.9882], ["N", 0.8677, 0.0208, 0.2527], ["Si", 0.8602, 0.1636, 0.7726], ["N", 0.8555, 0.8452, 0.4339], ["Si", 0.2739, 0.6271, 0.3591], ["Si", 0.1736, 0.9518, 0.0205], ["Si", 0.9769, 0.8082, 0.3425], ["N", 0.4902, 0.2981, 0.6637], ["N", 0.029, 0.3978, 0.2639], ["N", 0.1469, 0.7826, 0.6555], ["Si", 0.4527, 0.9763, 0.5333], ["Si", 0.5162, 0.1193, 0.088], ["O", 0.615, 0.8404, 0.0244], ["N", 0.6894, 0.6365, 0.3542], ["Si", 0.5513, 0.9123, 0.9222], ["N", 0.6086, 0.2337, 0.1021], ["N", 0.7439, 0.6592, 0.5838], ["O", 0.2067, 0.9254, 0.4793], ["Si", 0.2418, 0.6781, 0.7139], ["N", 0.7374, 0.312, 0.5762], ["Si", 0.6399, 0.6085, 0.4828], ["Si", 0.1193, 0.4094, 0.3848], ["N", 0.9173, 0.479, 0.6405], ["O", 0.2882, 0.1066, 0.3092], ["Si", 0.6983, 0.2849, 0.2103], ["Si", 0.1742, 0.7941, 0.5106], ["O", 0.6562, 0.4247, 0.2024], ["O", 0.2107, 0.3064, 0.3548], ["Si", 0.701, 0.0439, 0.6033], ["Si", 0.0908, 0.4358, 0.1281], ["Si", 0.552, 0.7391, 0.0922], ["N", 0.0856, 0.3796, 0.7843], ["N", 0.0816, 0.3732, 0.5247], ["N", 0.0555, 0.5915, 0.1075], ["O", 0.4134, 0.8638, 0.6073], ["N", 0.8467, 0.0356, 0.8526]]}, "run_times": ["r²SCAN and HSE06 on the channel's crystal in our DFT code (8 atoms): 8 s on 16 vCPUs (Intel Xeon).", "melt, quench and vibrations of the glass with PET-MAD, 6 runs (129 atoms): 2,822 to 3,154 s each on 4 vCPUs (AMD EPYC).", "r²SCAN relaxation of the glass in our DFT code, 5 runs (129 atoms): 83 to 142 s each on 16 vCPUs (AMD EPYC, Intel Xeon).", "levels of the glass in our DFT code, once with HSE06 and twice with dielectric-dependent PBE0, 5 runs (129 atoms): 141 to 441 s each on 16 vCPUs (AMD EPYC, Intel Xeon).", "r²SCAN relaxation of the glass in our DFT code, with no result: 363 s on 16 vCPUs (Intel Xeon).", "melt and quench of the insulator on the channel with PET-MAD, 10 runs (301 atoms): 1,222 to 1,950 s each on 16 vCPUs (AMD EPYC).", "r²SCAN relaxation of the stack in our DFT code, 10 runs (397 atoms): 173 to 459 s each on 16 vCPUs (Intel Xeon)."]}